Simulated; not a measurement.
{"formula": "Zn4MnSe5", "space_group": "Cm", "property": "electric field gradients and quadrupole couplings", "method": {"name": "r²SCAN", "program": "dft", "known_error": "In our tests on 74 crystals, none a known magnet or with a U, 83 quadrupole couplings lay typically 10% from the measured ones, but small ones can be far off, and in four salts with nearly degenerate d orbitals Fe's Mössbauer splittings were mostly 1.6 to 3 times too large."}, "notes": ["The gradients are for atoms at rest. Vzz is the tensor's principal value of largest size. A coupling is the size of eQVzz/h, for the isotope's tabulated quadrupole moment Q (Stone, IAEA, INDC(NDS)-0833, 2021). A site's number counts its element's sites in the structure's order.", "The gradients are those of the magnetic state, whose order, uneven filling of the orbitals or slight distortion can give a site a gradient or an asymmetry that the structure's symmetry forbids. Where it makes a site's atoms differ, the largest is given. An NQR line leaves out the hyperfine field of that order, which would split it.", "The remaining notes are on the crystal's structure and ground state.", "r²SCAN can choose the wrong magnetic order, or give one to a crystal that really has none."], "caution": "Some of these results are doubtful; see the notes after them.", "structure": {"cell": {"a": 13.385, "b": 4.019, "c": 9.894, "beta": 119.38}, "sites": [["Zn", "2a", 0, 0, 0], ["Zn", "2a", 0.1997, 0, 0.796], ["Zn", "2a", 0.4029, 0, 0.6061], ["Zn", "2a", 0.6043, 0, 0.4028], ["Mn", "2a", 0.8019, 0, 0.2009], ["Se", "2a", 0.0069, 0, 0.2525], ["Se", "2a", 0.1967, 0, 0.0423], ["Se", "2a", 0.4002, 0, 0.8525], ["Se", "2a", 0.6002, 0, 0.6486], ["Se", "2a", 0.8041, 0, 0.4582]], "relaxed_in": "r²SCAN", "starting_structure": "a calculated one from the Materials Project"}, "values": {"sites": {"Zn1": {"Vzz_1e21_V_per_m2": 0.26, "asymmetry": 0.15, "isotope": "67Zn", "quadrupole_coupling_size_MHz": 0.753, "highest_NQR_line_MHz": 0.225}, "Zn2": {"Vzz_1e21_V_per_m2": 0.39, "asymmetry": 0.4, "isotope": "67Zn", "quadrupole_coupling_size_MHz": 1.15, "highest_NQR_line_MHz": 0.334}, "Zn3": {"Vzz_1e21_V_per_m2": 0.36, "asymmetry": 0.77, "isotope": "67Zn", "quadrupole_coupling_size_MHz": 1.06, "highest_NQR_line_MHz": 0.291}, "Zn4": {"Vzz_1e21_V_per_m2": -0.166, "asymmetry": 0.69, "isotope": "67Zn", "quadrupole_coupling_size_MHz": 0.49, "highest_NQR_line_MHz": 0.136}, "Mn": {"Vzz_1e21_V_per_m2": -0.76, "asymmetry": 0.08, "Vzz_axis": "at 53° to its shortest bond (to Se)", "isotope": "55Mn", "quadrupole_coupling_size_MHz": 6.07, "highest_NQR_line_MHz": 1.82}, "Se1": {"Vzz_1e21_V_per_m2": -6.23, "asymmetry": 0.07}, "Se2": {"Vzz_1e21_V_per_m2": -6.2, "asymmetry": 0.83}, "Se3": {"Vzz_1e21_V_per_m2": -0.3, "asymmetry": 0.86}, "Se4": {"Vzz_1e21_V_per_m2": -0.83, "asymmetry": 0.37}, "Se5": {"Vzz_1e21_V_per_m2": -5.67, "asymmetry": 0.0}}}, "ground_state": {"method": "r²SCAN", "program": "dft", "energy_above_hull_meV_per_atom": 7, "magnetic_order": "antiferromagnetic"}, "notes_on_the_results": {"notes": ["By Löwdin's projections, Mn's d orbitals hold 5.36 electrons, and dxy + dx²−y² − (dxz + dyz)/2 − dz² is −0.02, with z along the axis of Vzz. These counts move charge from anions to cations, so they compare only between sites with like neighbours, and to about 0.03 electron. A positive imbalance makes Vzz more positive, but uneven p orbitals, which aren't counted, often outweigh it.", "Where the asymmetry is near 1, Vzz's sign and axis say little.", "The remaining notes are on the crystal's structure and ground state.", "Without a U, the gap in r²SCAN of a compound with moments on an open d shell can be several times too narrow."]}, "run_times": {"this_property": ["r²SCAN single point with electric field gradients (20 atoms, 80 k-points, spin-polarised): 1.8 min on 16 vCPUs (AMD EPYC).", "r²SCAN single point (20 atoms, 80 k-points, spin-polarised): 2.1 min on 16 vCPUs (AMD EPYC).", "Together these used 62 vCPU-minutes."]}}